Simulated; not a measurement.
{"formula": "Zr2Rh3Pt3", "space_group": "Pmmm", "property": "electric field gradients and quadrupole couplings", "method": {"name": "r²SCAN", "program": "dft", "known_error": "These runs use's own PAW data, which differ from the ground state's."}, "notes": ["The gradients are for atoms at rest. Vzz is the tensor's principal value of largest size. A coupling is the size of eQVzz/h, for the isotope's tabulated quadrupole moment Q (Stone, IAEA, INDC(NDS)-0833, 2021). A site's number counts its element's sites in the structure's order.", "Spin–orbit coupling is left out, which can move the gradients at and beside Pt. In our tests it moved some heavy elements' by next to nothing, and Bi's in Bi₂Se₃ by over half."], "caution": "Some of these results are doubtful; see the notes after them.", "structure": {"cell": {"a": 3.971, "b": 4.02, "c": 7.844}, "sites": [["Zr", "2q", 0, 0, 0.245], ["Rh", "1b", 0.5, 0, 0], ["Rh", "1d", 0.5, 0, 0.5], ["Rh", "1e", 0, 0.5, 0], ["Pt", "1g", 0, 0.5, 0.5], ["Pt", "2t", 0.5, 0.5, 0.2484]], "relaxed_in": "r²SCAN", "starting_structure": "a calculated one from the Alexandria database"}, "values": {"sites": {"Zr": {"Vzz_1e21_V_per_m2": 0.64, "asymmetry": 0.79, "isotope": "91Zr", "quadrupole_coupling_size_MHz": 2.73, "highest_NQR_line_MHz": 0.747}, "Rh1": {"Vzz_1e21_V_per_m2": -3.98, "asymmetry": 0.0}, "Rh2": {"Vzz_1e21_V_per_m2": -3.22, "asymmetry": 0.0}, "Rh3": {"Vzz_1e21_V_per_m2": -3.5, "asymmetry": 0.26}, "Pt1": {"Vzz_1e21_V_per_m2": -8.1, "asymmetry": 0.3, "Vzz_axis": "along a"}, "Pt2": {"Vzz_1e21_V_per_m2": -7.84, "asymmetry": 0.11, "Vzz_axis": "along c"}}}, "ground_state": {"method": "r²SCAN", "program": "dft", "energy_above_hull_meV_per_atom": 0, "magnetic_order": "none"}, "notes_on_the_results": {"notes": ["By Löwdin's projections in the DFT code, Pt1's d orbitals hold 8.90 electrons, and dxy + dx²−y² − (dxz + dyz)/2 − dz² is +0.02, with z along the axis of Vzz; Pt2's d orbitals hold 8.88 electrons, and dxy + dx²−y² − (dxz + dyz)/2 − dz² is +0.02, with z along the axis of Vzz. These counts move charge from anions to cations, so they compare only between sites with like neighbours, and to about 0.03 electron. A positive imbalance makes Vzz more positive, but uneven p orbitals, which aren't counted, often outweigh it.", "The gradient at Pt1 and Pt2 is what is left of large parts that cancel.", "At Zr, Rh1, Rh2 and Rh3, a coarser mesh of k-points may change the gradient by up to a quarter, or by 0.04 × 10²¹ V/m² where it is small.", "We haven't compared a gradient at Pt1 and Pt2 with measurement, so the known error doesn't cover it."]}, "run_times": {"this_property": ["r²SCAN single point with electric field gradients (8 atoms, 3,150 k-points): 81 s on 4 vCPUs (Intel Xeon).", "r²SCAN single point with electric field gradients on a coarser k-mesh as a check (8 atoms, 1,452 k-points): 1.8 min on 4 vCPUs (Intel Xeon).", "r²SCAN single point (8 atoms, 700 k-points): 39 s on 4 vCPUs (AMD EPYC).", "Together these used 15 vCPU-minutes."]}}